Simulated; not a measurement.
{"formula": "MoNi6Al", "space_group": "P4/mmm", "property": "Bader charges", "method": {"name": "r²SCAN, with Bader's analysis of the density", "program": "our DFT code", "known_error": "In our tests on over 100 crystals, our DFT code's and VASP's mean charges of an element differed by 0.01 e in the median, and by about 0.3 e at most, in perchlorates, where our DFT code's match a calculation with all the electrons."}, "notes": ["Sites are numbered by element in the order of the structure's list, and are given only where an element's atoms differ by 0.05 e or more.", "A Bader charge is not an oxidation state: in a salt it's usually smaller, and in an alloy it also counts how the atoms share the space.", "Our own script averages the atoms' charges, and gives any maximum of the density on a bond between two like atoms of a non-metal or metalloid to those atoms.", "Electrons between the atoms, as in an electride, count as an atom's unless the density has a maximum there."], "structure": {"cell": {"a": 3.561, "c": 7.109}, "sites": [["Mo", "1a", 0, 0, 0], ["Ni", "1c", 0.5, 0.5, 0], ["Ni", "1d", 0.5, 0.5, 0.5], ["Ni", "4i", 0, 0.5, 0.2502], ["Al", "1b", 0, 0, 0.5]], "relaxed_in": "r²SCAN", "starting_structure": "a calculated one from the Alexandria database"}, "values": {"mean_charges_e": {"Mo": 0.78, "Ni": -0.46, "Al": 1.97}, "charges_of_unlike_sites_e": {"Ni1": -0.25, "Ni2": -0.69, "Ni3": -0.45}, "mean_basin_volumes_Å3": {"Mo": 12.6, "Ni": 12.0, "Al": 5.4}}, "ground_state": {"method": "r²SCAN", "program": "our DFT code", "energy_above_hull_meV_per_atom": 24, "magnetic_order": "none"}, "run_times": {"this_property": ["Our DFT code, r²SCAN single point with Bader charges (8 atoms, 968 k-points): 28 s on 4 vCPUs (AMD EPYC)."]}}